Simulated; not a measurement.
{"formula": "KSbSeS", "space_group": "C2", "property": "orbital make-up of the electronic states", "method": {"name": "r²SCAN+rVV10, with Löwdin's projections of the states", "program": "our DFT code", "known_error": "In our tests on 61 crystals, our DFT code and VASP agreed within 0.05 eV on a centre and 1 point on a share nine times in ten, but another choice of orbitals often changes a share by 10 to 60% of itself, and typically moves a centre by 0.1 eV, or by 0.3 for an early metal's d and 0.7 for a metal's p."}, "notes": ["Our DFT code projects the states on free atoms' orbitals, made orthogonal by Löwdin's method, and our own script averages over energy, so counts and shares are approximate.", "A shell's centre is the mean energy of the middle 80% of its filled states, over all its element's atoms, and its marks are the means around their 10% and 90% points. Its count includes its share of the bonds, so a formally empty shell has one too.", "Energies are from the valence-band top, and states are counted down to −17 eV. A shell may have gaps between its marks, so its centre is a mean and needn't be a level. Weight in a distant band can pull a mark far out, and the centre too.", "The shares of the highest filled and the lowest empty state are means over any states that are degenerate with them. Those within 0.3 eV can differ, since a flatter band nearby can outweigh that state.", "The rest of the states lies in shells that aren't named, such as most elements' outer s, or in no orbital, as between the atoms. Most metals' empty p shells aren't projected on, so their neighbours' counts and shares take in part of that weight.", "These states are calculated without spin–orbit coupling, which would split Sb 5p and Se 4p.", "The remaining notes are on the crystal's structure and ground state.", "The gap in r²SCAN+rVV10 is typically 20 to 30% too narrow, by our tests."], "structure": {"cell": {"a": 8.91, "b": 9.153, "c": 7.033, "beta": 121.6}, "sites": [["K", "2a", 0, 0, 0], ["K", "2b", 0, 0.2868, 0.5], ["Sb", "2a", 0, 0.5503, 0], ["Sb", "2b", 0, 0.7369, 0.5], ["Se", "4c", 0.217, 0.5617, 0.4787], ["S", "4c", 0.198, 0.7175, 0.9645]], "relaxed_in": "r²SCAN+rVV10", "starting_structure": "a calculated one from the Open Quantum Materials Database"}, "values": {"filled_shells": {"K 3p": {"electrons_per_atom": 6.0, "centre_eV": -13.23, "lower_mark_eV": -13.5, "upper_mark_eV": -12.8}, "Sb 5s": {"electrons_per_atom": 1.8, "centre_eV": -8.37, "lower_mark_eV": -13.4, "upper_mark_eV": -1.9}, "Sb 5p": {"electrons_per_atom": 2.5, "centre_eV": null, "lower_mark_eV": null, "upper_mark_eV": -1.3}, "Se 4p": {"electrons_per_atom": 4.7, "centre_eV": -1.97, "lower_mark_eV": -4.8, "upper_mark_eV": -0.6}, "S 3p": {"electrons_per_atom": 4.8, "centre_eV": -2.17, "lower_mark_eV": -4.9, "upper_mark_eV": -0.8}}, "shares_within_0.3_eV_of_the_valence_band_top_percent": {"Se 4p": 41, "S 3p": 30, "Sb 5p": 13, "Sb 5s": 13, "the rest": 3}, "shares_within_0.3_eV_of_the_conduction_band_bottom_percent": {"Sb 5p": 50, "Se 4p": 20, "S 3p": 10, "Sb 5s": 7, "the rest": 13}, "shares_of_the_highest_filled_state_percent": {"Se 4p": 37, "S 3p": 30, "Sb 5s": 17, "Sb 5p": 13, "the rest": 3}, "shares_of_the_lowest_empty_state_percent": {"Sb 5p": 47, "Se 4p": 21, "S 3p": 10, "Sb 5s": 9, "the rest": 13}}, "ground_state": {"method": "r²SCAN+rVV10", "program": "our DFT code", "energy_above_hull_meV_per_atom": 10, "magnetic_order": "none"}, "notes_on_the_results": {"notes": ["Part of Sb 5p lies far down, among the s bands, which pull its lower mark down to −10.8 eV, and can pull its centre too, which comes out at −3.80 eV, so neither is given as a value.", "The highest energy at which K 3p holds most of the states is −12.89 eV, with no empty range between that and the next filled states."]}, "run_times": {"this_property": ["Our DFT code, r²SCAN+rVV10 single point with density of states (8 atoms, 5×5×5 k-mesh, 10×10×10 k-mesh for the density of states): 48 s on 16 vCPUs (Intel Xeon)."]}}